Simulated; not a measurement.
{"formula": "La4As2N2Se", "space_group": "C2/m", "property": "plasma frequency and Fermi velocity", "method": {"name": "r²SCAN+rVV10", "program": "The DFT code and BoltzTraP2 26.3.1", "known_error": "In our tests on 28 metals, its plasma frequencies missed the measured ones by 13% in the median and were mostly too high, most of all in the magnets Fe and FeSn, at 1.7 and 2.6 times the measured."}, "notes": ["BoltzTraP2 interpolated the bands from 686 irreducible k-points. The sums over the Fermi surface are at 300 K, without spin–orbit coupling. The plasma frequency is Drude's, unscreened. All electrons are taken to have one mean free path λ, which isn't calculated. Correlations that make electrons heavier are left out."], "caution": "Some of these results are doubtful; see the notes after them.", "values": {"plasma_frequency_eV": 0.34, "rms_fermi_velocity_1e5_m_per_s": 1.94, "resistivity_times_mean_free_path_1e-16_ohm_m2": 873, "lowest_plasma_frequency_eV": 0.26, "highest_plasma_frequency_eV": 0.41, "resistivity_times_mean_free_path_along_best_axis_1e-16_ohm_m2": 614, "resistivity_times_mean_free_path_along_worst_axis_1e-16_ohm_m2": null}, "structure": {"cell": {"a": 15.895, "b": 4.251, "c": 8.53, "beta": 121.29}, "sites": [["La", "4i", 0.2336, 0, 0.3155], ["La", "4i", 0.4841, 0, 0.7264], ["As", "4i", 0.0904, 0, 0.6033], ["N", "4i", 0.323, 0, 0.6353], ["Se", "2a", 0, 0, 0]], "relaxed_in": "r²SCAN+rVV10", "starting_structure": "a calculated one from the Alexandria database"}, "ground_state": {"method": "r²SCAN+rVV10", "program": "dft", "energy_above_hull_meV_per_atom": 96, "magnetic_order": "none"}, "notes_on_the_results": {"notes": ["The plasma frequency is 0.41 eV along b, 0.35 at 3° from the normal to the bc plane and 0.26 at 3° from c, with a root mean square of 0.34. On their own k-mesh, these sums have 0.033 states per eV and atom at the Fermi level.", "The resistivity times λ is 614 × 10⁻¹⁶ Ω m² along b, 875 at 10° from the normal to the bc plane and 1500 at 10° from c, with a harmonic mean of 873. A product of over 999 isn't given as a value, since it is only rough, and the k-mesh's noise can make it far too low.", "In this method it has few carriers, whose number rests on a slight overlap of the bands, so these figures are only rough.", "The remaining notes are on the crystal's structure and ground state.", "The ground state's bands, in r²SCAN+rVV10, touch or overlap only slightly, and that functional can close a real gap."]}, "run_times": {"this_property": ["r²SCAN+rVV10 single point with band energies, 5 runs (9 atoms, 189 k-points): from 16 s (bands at 95 k-points) to 32 s (bands at 686 k-points) on 16 vCPUs (AMD EPYC), summing to 1.8 min.", "BoltzTraP2, band interpolation and Boltzmann transport, 3 runs (9 atoms, 3 bands): from 2 s (95 irreducible k-points) to 3 s (686 irreducible k-points) on 4 vCPUs (AMD EPYC), summing to 7 s.", "Together these used 29 vCPU-minutes."]}}